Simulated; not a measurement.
{"formula": "Hf6ZnSn2", "space_group": "P-62m", "property": "electric field gradients and quadrupole couplings", "method": {"name": "r²SCAN", "program": "dft", "known_error": "In our tests on 74 crystals, 83 quadrupole couplings of various elements lay typically 10% from the measured ones, and within 25% four times in five, though small ones can be far off."}, "notes": ["The gradients are for atoms at rest. Vzz is the tensor's principal value of largest size. A coupling is the size of eQVzz/h, for the isotope's tabulated quadrupole moment Q (Stone, IAEA, INDC(NDS)-0833, 2021). A site's number counts its element's sites in the structure's order.", "Spin–orbit coupling is left out, which can move the gradients at and beside Hf and Sn. In our tests it moved some heavy elements' by next to nothing, and Bi's in Bi₂Se₃ by over half."], "caution": "Some of these results are doubtful; see the notes after them.", "values": {"sites": {"Hf1": {"Vzz_1e21_V_per_m2": 12.8, "asymmetry": 0.6, "isotope": "177Hf", "quadrupole_coupling_size_MHz": 1040, "highest_NQR_line_MHz": 214}, "Hf2": {"Vzz_1e21_V_per_m2": -5.48, "asymmetry": 0.45, "isotope": "177Hf", "quadrupole_coupling_size_MHz": 447, "highest_NQR_line_MHz": 93.7}, "Zn": {"Vzz_1e21_V_per_m2": -3.02, "asymmetry": 0.0, "Vzz_axis": "along c", "isotope": "67Zn", "quadrupole_coupling_size_MHz": 8.9, "highest_NQR_line_MHz": 2.67}, "Sn": {"Vzz_1e21_V_per_m2": 8.2, "asymmetry": 0.0}}}, "structure": {"cell": {"a": 7.669, "c": 3.75}, "sites": [["Hf", "3f", 0.3969, 0, 0], ["Hf", "3g", 0.7535, 0, 0.5], ["Zn", "1a", 0, 0, 0], ["Sn", "2d", "1/3", "2/3", 0.5]], "relaxed_in": "r²SCAN", "starting_structure": "a calculated one from the Alexandria database"}, "ground_state": {"method": "r²SCAN", "program": "dft", "energy_above_hull_meV_per_atom": 0, "magnetic_order": "none"}, "notes_on_the_results": {"notes": ["At Hf1, Hf2 and Sn, a coarser mesh of k-points may change the gradient by up to a quarter, or by 0.04 × 10²¹ V/m² where it is small."]}, "run_times": {"this_property": ["r²SCAN single point with electric field gradients (9 atoms, 2,662 k-points): 38 s on 16 vCPUs (AMD EPYC).", "r²SCAN single point with electric field gradients (9 atoms, 1,377 k-points): 70 s on 4 vCPUs (AMD EPYC).", "Together these used 15 vCPU-minutes."]}}